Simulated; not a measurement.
{"formula": "NaLa2OsO6", "space_group": "P2_1/c", "property": "orbital make-up of the electronic states", "method": {"name": "r²SCAN, with Löwdin's projections of the states", "program": "our DFT code", "known_error": "In our tests on 61 crystals, our DFT code and VASP agreed within 0.05 eV on a centre and 1 point on a share nine times in ten, but another choice of orbitals often changes a share by 10 to 60% of itself, and typically moves a centre by 0.1 eV, or by 0.3 for an early metal's d and 0.7 for a metal's p."}, "notes": ["Our DFT code projects the states on free atoms' orbitals, made orthogonal by Löwdin's method, and our own script averages over energy, so counts and shares are approximate.", "A shell's centre is the mean energy of the middle 80% of its filled states, over all its element's atoms, and its marks are the means around their 10% and 90% points. Its count includes its share of the bonds, so a formally empty shell has one too.", "What a shell has below the lowest energy that is counted, as in the 2s bands of N, O and F, is left out, so its count can be short.", "Energies are from the valence-band top, and states are counted down to −12 eV. A shell may have gaps between its marks, so its centre is a mean and needn't be a level. Weight in a distant band can pull a mark far out, and the centre too.", "The shares of the highest filled and the lowest empty state are means over any states that are degenerate with them. Those within 0.3 eV can differ, since a flatter band nearby can outweigh that state.", "The rest of the states lies in shells that aren't named, such as most elements' outer s, or in no orbital, as between the atoms. Most metals' empty p shells aren't projected on, so their neighbours' counts and shares take in part of that weight.", "The d shell of La is wide enough to take in part of the neighbours' states, so its weight in the filled states can be too high.", "The f shell of La is empty in the free atom, so its count is mixed in from other states, and its weight in the filled states depends much on the projection.", "r²SCAN puts the empty f levels of La too low, so their share of the lowest empty states can be too high.", "These states are calculated without spin–orbit coupling, which would split Os 5d.", "The remaining notes are on the crystal's structure and ground state.", "With spin–orbit coupling a gap in r²SCAN is usually too narrow, so it needn't be nearer the real one than the gap without.", "The magnetic orders were compared without spin–orbit coupling, which is strong on Os, and can change which is lowest.", "r²SCAN can choose the wrong magnetic order, or give one to a crystal that really has none."], "caution": "The crystal's structure or ground state is in some doubt; see the notes after the results.", "values": {"filled_shells": {"La 5d": {"electrons_per_atom": 1.1, "centre_eV": -3.85, "lower_mark_eV": -5.9, "upper_mark_eV": -1.8}, "La 4f": {"electrons_per_atom": 0.2, "centre_eV": -2.86, "lower_mark_eV": -5.1, "upper_mark_eV": -1.1}, "Os 5d": {"electrons_per_atom": 5.2, "centre_eV": -4.35, "lower_mark_eV": -6.2, "upper_mark_eV": -0.2}, "O 2p": {"electrons_per_atom": 4.9, "centre_eV": -3.37, "lower_mark_eV": -5.8, "upper_mark_eV": -1.7}}, "shares_within_0.3_eV_of_the_valence_band_top_percent": {"Os 5d": 47, "O 2p": 45, "La 5d": 4, "La 4f": 1, "the rest": 3}, "shares_within_0.3_eV_of_the_conduction_band_bottom_percent": {"Os 5d": 61, "O 2p": 27, "La 5d": 5, "La 4f": 4, "the rest": 3}, "shares_of_the_highest_filled_state_percent": {"O 2p": 51, "Os 5d": 44, "La 5d": 2, "La 4f": 2, "the rest": 2}, "shares_of_the_lowest_empty_state_percent": {"Os 5d": 61, "O 2p": 25, "La 5d": 6, "La 4f": 4, "the rest": 3}}, "structure": {"cell": {"a": 5.619, "b": 5.951, "c": 9.771, "beta": 124.52}, "sites": [["Na", "2a", 0, 0, 0], ["La", "4e", 0.2311, 0.0641, 0.7476], ["Os", "2d", 0.5, 0, 0.5], ["O", "4e", 0.1638, 0.176, 0.4511], ["O", "4e", 0.269, 0.7215, 0.4383], ["O", "4e", 0.3765, 0.0425, 0.269]], "relaxed_in": "r²SCAN", "starting_structure": "a measured one from the Crystallography Open Database"}, "ground_state": {"method": "r²SCAN", "program": "our DFT code", "energy_above_hull_meV_per_atom": 0, "magnetic_order": "antiferromagnetic"}, "notes_on_the_results": {"notes": ["The remaining notes are on the crystal's structure and ground state.", "The ground state's band edges weren't searched for again with spin–orbit coupling, so its gap with that may be too wide.", "Without a U, the gap in r²SCAN of a compound with moments on an open d shell can be several times too narrow."]}, "run_times": {"this_property": ["Our DFT code, r²SCAN single point with density of states (40 atoms, 3×3×3 k-mesh, 7×7×7 k-mesh for the density of states, spin-polarised): 3.3 min on 16 vCPUs (AMD EPYC)."]}}